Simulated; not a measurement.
{"formula": "MoIn4", "space_group": "Im-3m", "property": "optical response and colour of a metal", "method": {"name": "r²SCAN", "program": "dft", "known_error": "In our tests on 21 metals, its reflectance near 633 nm missed the measured one by 4 percentage points in the median, but by 19 to 28 in copper, TiN and AuAl₂, and in an earlier test by 38 in VN."}, "notes": ["The spectrum is that of independent particles, without local fields or spin–orbit coupling. The free electrons' damping isn't calculated, but taken as 0.1 eV. The transitions between bands are smeared by 0.1 eV, and their lifetimes, which would smooth peaks and dips, are left out.", "A reflectance is a flat surface's at normal incidence, and the colour is that of its mirror reflection in daylight. They and ε are means over polarisations. The film is free-standing and has that mean ε, and the sunlight is AM1.5G. The sphere is far smaller than the wavelength, and a value for a range is a mean over photon energy. The dip is the lowest clear local minimum from 390 to 750 nm, and its place is only rough."], "caution": "Some of these results are doubtful; see the notes after them.", "values": {"unscreened_plasma_energy_of_free_electrons_eV": null, "lowest_plasmon_eV": null, "interband_onset_eV": null, "reflectance_percent": {"450 nm": 47, "550 nm": 51, "633 nm": 48, "650 nm": 47}, "permittivity_at_633_nm": {"ε1": 20, "ε2": 17}, "dip_in_reflectance": {"wavelength_nm": 480, "reflectance_percent": 44}, "interband_ε2": {"0.5 eV": 16, "0.75 eV": 13, "1 eV": 12, "1.25 eV": 11, "1.5 eV": 12, "2 eV": 18, "3 eV": 17, "5 eV": 7.2}, "colour_CIELAB": {"L*": 76, "a*": -2, "b*": 4, "C*": 4}, "sunlight_absorbed_by_an_opaque_piece_percent": 55, "daylight_through_a_10_nm_film_percent": 20, "absorption_of_a_small_sphere_in_water_um2_per_um3": {"400 to 700 nm": 9.5, "700 to 1350 nm": 3.0}, "mean_interband_ε2_from_800_to_2500_nm": 12}, "structure": {"cell": {"a": 6.358}, "sites": [["Mo", "2a", 0, 0, 0], ["In", "8c", 0.25, 0.25, 0.25]], "relaxed_in": "r²SCAN", "starting_structure": "a calculated one from the Alexandria database"}, "ground_state": {"method": "r²SCAN", "program": "dft", "energy_above_hull_meV_per_atom": 0, "magnetic_order": "none"}, "notes_on_the_results": {"notes": ["In this method it is a semimetal, whose few free carriers depend on how the Fermi level is smeared. Their plasma energy comes out about 1.2 eV, which is too rough to count as a value, and the plasmon gets none either.", "Up to 8 eV, the mean ε₂ of the transitions between bands has local peaks of 24 at 2.2 eV and 21 at 4.0 eV. It is already over 1 at 0.3 eV, the lowest energy that is looked at, so no onset is given.", "The absorption of a small sphere of it in water has no strong, clear peak between 0.5 and 5 eV, but rises to 73 μm² per μm³ by 5 eV. The sphere's plasmon needs ε₁ near −3.5 and a small ε₂."]}, "run_times": {"this_property": ["r²SCAN single point with independent-particle optics (5 atoms, 8×8×8 k-mesh, 75 bands, k·p interpolation between the k-points): 27 s on 4 vCPUs (AMD EPYC)."]}}